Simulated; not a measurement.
{"formula": "BaPbCl4", "space_group": "P4/mmm", "property": "spin–orbit splittings at the band edges", "method": {"name": "r²SCAN with spin–orbit coupling", "program": "dft", "known_error": "In our tests on 11 semiconductors with no atom heavier than tellurium, r²SCAN's split-off energies were typically 5% under the measured ones (in Carrier and Wei, arXiv:cond-mat/0403409), while its gaps are usually too narrow, and its spin splittings have had only one test against measurement (Sakano et al., arXiv:1205.3005)."}, "notes": ["The bands, and so the gap, were made self-consistent with spin–orbit coupling, with no atom moved.", "The crystal has an inversion, which with time reversal keeps every level twofold, so no band's spins are split.", "The remaining notes are on the crystal's structure and ground state.", "Without spin–orbit coupling, the gap in r²SCAN+rVV10 of a halide of Tl or Pb is typically about 10% too narrow.", "With spin–orbit coupling a gap in r²SCAN+rVV10 is usually too narrow, so it needn't be nearer the real one than the gap without."], "values": {"r²SCAN_gap_without_the_coupling_eV": 3.68, "r²SCAN_gap_with_the_coupling_eV": 3.21, "valence_top_at": "R", "conduction_bottom_at": "Z", "valence_spin_splitting_meV": 0, "valence_spin_splitting_coefficient_α_eV_Å": 0, "conduction_spin_splitting_meV": 0, "conduction_spin_splitting_coefficient_α_eV_Å": 0}, "structure": {"cell": {"a": 5.028, "c": 7.146}, "sites": [["Ba", "1a", 0, 0, 0], ["Pb", "1d", 0.5, 0.5, 0.5], ["Cl", "4i", 0, 0.5, 0.2606]], "relaxed_in": "r²SCAN+rVV10", "starting_structure": "a calculated one from the Alexandria database"}, "ground_state": {"method": "r²SCAN+rVV10", "program": "dft", "energy_above_hull_meV_per_atom": 33, "magnetic_order": "none"}, "notes_on_the_results": {"notes": ["Without the coupling, the conduction edge at Z has three levels within 1.65 eV. With it, the second pair of levels there lies 1.78 eV higher than the first, and the third 2.56 eV higher. The closest fit to one threefold level has a split-off energy of 1.56 eV. That doesn't count as a value, since levels so far apart may be unrelated, and fit by chance.", "Without the coupling, the valence edge isn't a threefold level that lies clear of the other bands, so it gets no split-off energy."]}, "run_times": {"this_property": ["r²SCAN single point, 2 runs (6 atoms): 5 s (216 k-points) and 6 s (64 k-points) on 4 vCPUs (Intel Xeon).", "r²SCAN single point with band energies, 2 runs (6 atoms, 64 k-points): 3 s (bands at 7 k-points) and 4 s (bands at 41 k-points) on 4 vCPUs (AMD EPYC).", "r²SCAN+SOC single point with band energies (6 atoms, 64 k-points, with a search for the band edges over many further k-points): 4 s on 16 vCPUs (AMD EPYC).", "Together these used 2.3 vCPU-minutes."]}}